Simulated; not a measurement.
{"formula": "AgBiS2", "space_group": "R-3m", "property": "phonon spectrum", "method": {"name": "harmonic phonons by finite displacements in r²SCAN", "program": "Our DFT code for the forces and phonopy 4.13 for the interpolation, with our own scripts for the force constants and sums", "known_error": "In our tests of r²SCAN, 11 of 136 crystals with a measured structure had an imaginary mode, and in 7 crystals whose lowest mode was at 20i to 73i cm⁻¹, VASP's lay within 9 cm⁻¹ of it."}, "notes": ["The force constants are from frozen waves at 8 distinct wavevectors, on a superlattice that is at least 15 Å across.", "The LO–TO splitting is from Born charges and ε∞ found by perturbation theory in our DFT code with r²SCAN.", "The zone's boundary is listed only where a wave doubles the cell.", "The dispersion's lines are in the reciprocal axes of the conventional cell, and run from Γ up to the wave that doubles the primitive cell. A point with * is interpolated, which is least sure for the lowest branches, and can make a real mode imaginary. At ζ = 0 the longitudinal modes have their shift for that direction.", "A negative frequency is an imaginary one.", "Wavevectors q are in the reciprocal axes of the conventional cell.", "The vibrations are calculated without spin–orbit coupling, which can shift them with such heavy atoms.", "The remaining notes are on the crystal's structure and ground state.", "A measured crystal that otherwise matches it is reported with a distortion to a lower symmetry, which the calculated one lacks.", "r²SCAN puts Cu's and Ag's filled d levels too high, so such a compound's gap is typically 0.6 to 1.1 eV too narrow, and can close.", "With spin–orbit coupling a gap in r²SCAN is usually too narrow, so it needn't be nearer the real one than the gap without."], "caution": "Some of these results are doubtful; see the notes after them.", "structure": {"cell": {"a": 4.027, "c": 19.01}, "sites": [["Ag", "3a", 0, 0, 0], ["Bi", "3b", 0, 0, 0.5], ["S", "6c", 0, 0, 0.2525]], "relaxed_in": "r²SCAN", "starting_structure": "a calculated one from the Materials Project"}, "values": {"has_imaginary_modes": true, "most_imaginary_frequency_cm-1": -47, "most_imaginary_at": "q = (0, 0, 3/2)", "highest_frequency_cm-1": 253, "optical_frequencies_at_gamma_cm-1": [61, 61, 70, 85, 85, 186, 197, 197, 253], "frequencies_at_zone_boundary_cm-1": {"q = (0, 0, 3/2)": [-47, -47, 42, 42, 52, 52, 71, 75, 206, 206, 237, 252], "q = (1/2, 0, 1/2)": [25, 54, 56, 59, 59, 77, 97, 117, 193, 209, 219, 243], "q = (0, 1/2, 1)": [44, 48, 56, 57, 68, 103, 134, 147, 182, 186, 200, 249]}, "dispersion_cm-1": {"(ζ, 0, 0)": {"ζ = 0": [0, 0, 0, 61, 62, 70, 85, 186, 197, 197, 227, 253], "ζ = 3/8*": [12, 53, 56, 58, 60, 72, 101, 151, 167, 211, 224, 243], "ζ = 3/4": [34, 37, 52, 58, 81, 90, 114, 150, 173, 189, 226, 240], "ζ = 1*": [-31, -31, 44, 44, 56, 56, 57, 83, 204, 204, 235, 253], "ζ = 9/8*": [12, 34, 41, 54, 55, 64, 80, 139, 170, 203, 234, 249], "ζ = 3/2": [44, 48, 56, 57, 68, 103, 134, 147, 182, 186, 200, 249]}, "(ζ, ζ, 0)": {"ζ = 0": [0, 0, 0, 61, 62, 70, 85, 186, 197, 197, 227, 253], "ζ = 1/6*": [34, 44, 55, 61, 70, 89, 108, 150, 170, 197, 229, 240], "ζ = 1/4": [49, 54, 58, 62, 81, 105, 135, 160, 183, 185, 208, 236], "ζ = 1/3*": [38, 52, 58, 62, 72, 97, 97, 167, 168, 207, 212, 240], "ζ = 1/2": [44, 48, 56, 57, 68, 103, 134, 147, 182, 186, 200, 249]}, "(0, 0, ζ)": {"ζ = 0": [0, 0, 0, 61, 61, 85, 85, 92, 197, 197, 235, 253], "ζ = 3/8*": [-2, -2, 24, 60, 60, 76, 76, 90, 199, 199, 234, 253], "ζ = 3/4*": [-15, -15, 45, 53, 53, 59, 59, 87, 203, 203, 235, 253], "ζ = 9/8*": [-38, -38, 42, 42, 55, 55, 61, 81, 205, 205, 236, 253], "ζ = 3/2": [-47, -47, 42, 42, 52, 52, 71, 75, 206, 206, 237, 252]}}, "density_of_states": {"bin_width_cm-1": 20, "percent_of_modes": [1, 5, 25, 13, 9, 6, 5, 4, 6, 6, 9, 8, 5], "percent_imaginary": 0.2}, "mean_frequency_cm-1": null, "zero_point_energy_meV_per_atom": null, "vibrational_entropy_J_per_K_mol_atoms": null, "isochoric_heat_capacity_J_per_K_mol_atoms": null}, "ground_state": {"method": "r²SCAN", "program": "our DFT code", "energy_above_hull_meV_per_atom": 10, "magnetic_order": "none"}, "notes_on_the_results": {"notes": ["There are imaginary modes at 2 of the 8 wavevectors that were calculated. The lowest calculated mode is 47i cm⁻¹ at q = (0, 0, 3/2). It has 99% of its kinetic energy on S, and moves the atoms mostly perpendicular to c. S moves furthest. So the crystal would distort at 0 K, unless zero-point motion prevents it. Heat can make such a structure stable, which harmonic phonons can't show.", "The optical frequencies at Γ are without the shift of the longitudinal modes, which takes none above the highest.", "The sums over the modes don't count as values, since they need every mode to be real. With every imaginary mode, which is 0.2% of all, taken as a real one of the same size, the sums over the zone give a mean frequency of 120 cm⁻¹, a zero-point energy of 22.2 meV per atom, and at 298 K an entropy of 44.1 and a heat capacity of 24.0 J/(K·mol of atoms).", "The remaining notes are on the crystal's structure and ground state.", "The crystal lies 10 meV per atom above another structure of this formula, one from our own calculations in space group P3_121."]}, "run_times": {"this_property": ["Our DFT code, r²SCAN single point, 7 runs (4 atoms, 864 k-points): 15 to 46 s each on 4 vCPUs (AMD EPYC), summing to 4.1 min.", "Our DFT code, r²SCAN single point, 27 runs: from 11 s (8 atoms, 432 k-points) to 43 s (16 atoms, 216 k-points) on 16 vCPUs (AMD EPYC), summing to 12 min.", "Our DFT code, r²SCAN DFPT permittivity and Born charges with their ground state (4 atoms, 196 k-points, 12×12×12 k-mesh for the density and further k-points of its own for the field's response): 92 s on 4 vCPUs (AMD EPYC).", "phonopy, phonon spectrum and thermal properties from given force constants (4 atoms): 2 s on 4 vCPUs (Intel Xeon).", "phonopy, phonon density of states from given force constants (4 atoms): 1 s on 4 vCPUs (Intel Xeon).", "phonopy, phonon dispersion from given force constants (4 atoms): 2 s on 4 vCPUs (Intel Xeon).", "Together these used 3.7 vCPU-hours."]}}